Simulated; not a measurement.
{"formula": "GaCl4", "space_group": "C2/m", "property": "band gap", "method": {"name": "HSE06, without phonons or spin–orbit coupling, but for the values that name the coupling", "program": "dft", "known_error": "In our tests on crystals of molecules or rare-gas atoms, HSE06's gap was 2 to 4.6 eV narrower than our G₀W₀'s and 3.8 narrower than one measured band gap, though 0.3 above one edge of absorption."}, "notes": ["HSE06's band edges were sought on its k-mesh, at points where the ground state's bands lie at or near their edges, and where its own levels pointed to a narrower gap. So a place that symmetry doesn't fix is usually taken from those bands, and is only rough.", "Coordinates of k are in the reciprocal axes of the conventional cell."], "values": {"band_gap_eV": 4.45, "gap_type": "indirect", "valence_top_at": "Γ", "conduction_bottom_at": "near k = (0.38, 0, −0.01)", "least_direct_gap_eV": 4.5, "least_direct_gap_at": "Γ", "band_gap_with_spin_orbit_eV": 4.44}, "structure": {"cell": {"a": 12.157, "b": 6.737, "c": 6.822, "beta": 94.01}, "sites": [["Ga", "4i", 0.1287, 0, 0.082], ["Cl", "4g", 0, 0.2422, 0], ["Cl", "4i", 0.1663, 0, 0.3886], ["Cl", "4i", 0.252, 0, 0.876], ["Cl", "4i", 0.418, 0, 0.4659]], "relaxed_in": "r²SCAN+rVV10", "starting_structure": "a calculated one from the Open Quantum Materials Database"}, "ground_state": {"method": "r²SCAN+rVV10", "program": "dft", "energy_above_hull_meV_per_atom": 6, "band_gap_eV": 3.22, "magnetic_order": "none"}, "notes_on_the_results": {"notes": ["At their nearest, the two edges' k-points lie 0.19 Å⁻¹ apart.", "The gap with spin–orbit coupling is HSE06's, less the 0.01 eV that the coupling takes from the gap in r²SCAN on this structure.", "The remaining notes are on the crystal's structure and ground state.", "The crystal's relaxation began in space group P-1 with 10 atoms in the primitive cell, and ended within 0.03 Å of the higher symmetry of space group C2/m."]}, "run_times": {"this_property": ["HSE06 single point with band energies (10 atoms, 3×3×3 k-mesh, bands at 8 k-points): 9 s on 16 vCPUs (AMD EPYC).", "r²SCAN single point (10 atoms, 48 k-points): 6 s on 4 vCPUs (AMD EPYC).", "r²SCAN single point (10 atoms, 168 k-points): 10 s on 16 vCPUs (AMD EPYC).", "r²SCAN single point with band energies (10 atoms, 48 k-points, bands at 113 k-points): 10 s on 16 vCPUs (Intel Xeon).", "r²SCAN single point with band energies (10 atoms, 48 k-points, bands at 22 k-points): 7 s on 4 vCPUs (AMD EPYC).", "r²SCAN+SOC single point with band energies (10 atoms, 48 k-points, with a search for the band edges over many further k-points): 13 s on 16 vCPUs (AMD EPYC).", "Together these used 12 vCPU-minutes.", "Of these, the runs added for a study of the band edges with spin–orbit coupling (methods run: r²SCAN, r²SCAN+SOC) used 9.7 vCPU-minutes.", "A calculation may also rest on runs that weren't added for it."]}}